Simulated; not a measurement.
{"formula": "CaCu4P2", "space_group": "P4_2/mnm", "property": "electron–phonon coupling and superconductivity", "method": {"name": "Harmonic phonons and their coupling to the electrons by linear response in r²SCAN, without spin–orbit coupling, and then the isotropic Eliashberg equations, with an assumed μ* of 0.13, the conventional value (arXiv:cond-mat/9604124), which we take at the phonons' root mean square energy", "program": "dft", "known_error": "In our tests on 39 superconductors it gave 0.3 to 5.5 times the measured transition temperature, and typically 1.3 times, on 20 its λ was typically 1.5 times the value inferred from experiment, and a few metals that hardly superconduct, or don't, got transitions of up to 12 K."}, "notes": ["The mesh of phonons stands for a supercell 13 Å wide. The electrons' smearing of 0.4 eV, with which the phonons were calculated, can hide a weak charge-density wave. For the sums over the Fermi surface, the phonons and their coupling were interpolated onto a much denser mesh.", "A transition temperature of zero means that none was found down to 0.1 K."], "caution": "Some of these results are doubtful; see the notes after them.", "values": {"electron_phonon_coupling_lambda": 0.13, "lambda_by_the_element_that_moves": {"Ca": 0.02, "Cu": 0.07, "P": 0.04}, "three_lowest_branches_share_of_lambda_percent": 10, "most_strongly_coupled_share_of_the_zone_that_gives_half_of_lambda_percent": 33, "superconducting_temperature_K": 0.0, "superconducting_temperature_at_other_mu_star_K": {"0.10": 0, "0.16": 0}, "superconducting_temperature_anisotropic_K": 0.0, "sommerfeld_coefficient_with_phonon_enhancement_mJ_per_K2_per_mol_of_formula_units": 3.1, "states_of_both_spins_at_fermi_level_per_eV_per_atom": 0.17, "plasma_energy_eV": 3.1, "root_mean_square_fermi_speed_1e6_m_per_s": 0.56, "coupling_weighted_logarithmic_mean_phonon_energy_meV": 20, "coupling_weighted_root_mean_square_phonon_energy_meV": 25, "lambda_times_mean_square_phonon_energy_meV2": 81, "phonon_energy_below_which_half_of_lambda_lies_meV": 19, "highest_phonon_energy_meV": 43}, "structure": {"cell": {"a": 7.256, "c": 3.769}, "sites": [["Ca", "2a", 0, 0, 0], ["Cu", "8i", 0.1639, 0.5834, 0], ["P", "4f", 0.2805, 0.2805, 0]], "relaxed_in": "r²SCAN", "starting_structure": "a calculated one from the Materials Project"}, "ground_state": {"method": "r²SCAN", "program": "dft", "energy_above_hull_meV_per_atom": 0, "magnetic_order": "none"}, "notes_on_the_results": {"notes": ["With an eighth of the points on the mesh for the Fermi surface, λ comes out 1% lower. The full mesh's density of states is within 3% of the converged one. The phonons' own mesh wasn't refined. At q = (0.5, 0, 0) and q = (0.5, 0, 0.5) in the reciprocal axes of the cell that is given, where a distortion would double the primitive cell, the phonons are merely interpolated, so an instability there could be missed.", "The remaining notes are on the crystal's structure and ground state.", "Learned potentials relaxed some other structures of this formula and put them higher, and DFT didn't calculate them, so one may still be lower."]}, "run_times": {"this_property": ["r²SCAN single point, 2 runs (14 atoms): 6 s (48 k-points) and 15 s (448 k-points) on 4 vCPUs (AMD EPYC 9R45).", "r²SCAN relaxation (14 atoms, 180 k-points, 3 steps): 22 s on 4 vCPUs (Intel Xeon 6975P-C).", "r²SCAN DFPT electron–phonon coupling with its ground state, Boltzmann resistivity and Eliashberg equations (14 atoms, 216 k-points, 8-point q-mesh, 4,096-point fine k- and q-mesh): 91 min on 60 vCPUs (AMD EPYC).", "Together these used 91 vCPU-hours."]}}